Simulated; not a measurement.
{"title": "First ligand exchange, on TiN(111), with a full layer of O in the places of the next N, and H on one O in three: WF₆ binds at O–H and loses F as HF", "sort": "first ligand exchange", "process": "Steps of this sort occur in a precursor's half-cycle of atomic layer deposition. These molecules and this surface are one of many combinations that were calculated for comparison, and need not be a working process.", "equation": "O–H* + WF₆ → O–WF₅* + HF", "notation": "A star marks what is bound to the surface.", "surface": "TiN(111), with a full layer of O in the places of the next N, and H on one O in three", "molecules": ["WF₆, tungsten hexafluoride", "HF, hydrogen fluoride"], "series": [{"series": "on several surfaces: WF₆ binds at X–H and loses F as HF", "what_changes": "the surface", "here": "TiN(111), with a full layer of O in the places of the next N, and H on one O in three"}], "method": {"slab": "The slab was cut from the bulk crystal, with 7 atomic layers, of which 4 are Ti. The lowest 3 are held at the bulk's places. A held layer of O covers its back. The cell has r²SCAN+rVV10's own lattice constants. The full, ordered layer is an idealised ending. For this record DFT relaxed all but the 48 held atoms of the slab's 112 (Ti₄₈N₃₆H₄O₂₄), in a periodic cell of 10.35 by 10.35 Å at 120° (0.93 nm²) that is 27.5 Å high.", "dft": "Plane-wave PAW DFT in our DFT code, with a cutoff of 570 eV (around which the plane waves fade out), a 3×3 mesh of k-points shifted from Γ by 0.5 and 0.5 of a step, Gaussian smearing of 0.2 eV and a dipole correction. Each gas is one molecule in a box, at the same cutoff. Structures were converged on r²SCAN+rVV10's own forces, to 0.03 eV/Å unless a doubt says otherwise, by our optimiser, in which a learned potential only chooses the next point. Each energy is then a single point with a search for lower electronic states, magnetic ones included. The values in rev-vdW-DF2 and RPBE are such single points on r²SCAN+rVV10's structures, and not those methods' own minima or saddles. RPBE has no dispersion term, so can put a state that dispersion binds, as it does a large adsorbed molecule, far too high.", "search": "Paths were searched with the potential PET-MAD (PET-MAD-S 1.6, learned from r²SCAN without spin), with D3(BJ) added. From 6 choices of reacting atoms it relaxed 224 poses with the bonds half made, tried to climb from 32 of them to saddles, and drove the bonds from 20 other starts, and found 15 paths, repeats included. The choices were of these sorts: at an OH bonded to three Ti, with that group's own hydrogen; at an O atom bonded to three Ti, with the proton of a neighbour, an OH bonded to three Ti; at an OH bonded to three Ti, with that group's own hydrogen, from a start that also touches an O atom bonded to three Ti. A second learned potential made 161 further searches for saddles and relaxed 200 poses of the adsorbed gas. The path that is given began as the second potential's proposal. 5 of the lowest paths were then tried in DFT. The record gives one that runs downhill from the gas if there is one, and otherwise the lowest, preferring those without side reactions. Each saddle has a negative curvature in DFT, and was followed down on both sides. A lower path, or another reaction altogether, may exist. Any barrier between the gas and the path's start wasn't searched for in DFT.", "zero_point_terms": "They are harmonic, from the vibrations of 15 atoms at and around the reacting bonds, with all the others held. Each is for r²SCAN+rVV10's own states, and needn't suit a method whose value is between others.", "warnings": "The optimiser's points go through the program's interface for dynamics, which can warn of a trajectory's energy whenever the search jumps to an unrelated structure. A real change of electronic state at a given structure shows against its single point, and is then listed as a doubt."}, "known_errors": ["This sort of step missed our check against measurements. Against 4 measured apparent activation energies, of silanes with silica's OH and of water with Al–CH₃, with zero-point terms added, r²SCAN+rVV10 was off by 0.27 eV on average (31% of their mean size), and too low in 2. On the same structures the error was 0.26 eV (30%) in HSE06-D3(BJ), 0.28 eV (33%) in rev-vdW-DF2, 0.48 eV (56%) in RPBE. Of 5 differences over 0.3 eV between those cases, r²SCAN+rVV10 had the right sign in 3, and was off by 0.45 eV (55%) on average. One reference was measured in supercritical CO₂, and one is our slope through two measured rates. No barrier of a metal precursor, or on a nitride, was checked. As a rough test of energies, one molecule's ligand exchanges in r²SCAN+rVV10 released this share of a whole cycle's measured heat, which includes the film's condensation: 72% for Al₂O₃.", "In 97 random steps of this kind, searched with one potential, a second search with twice the tries found a path more than 0.1 eV lower, or one with no barrier, in 16, where barriers averaged 0.9 eV. Three slower ones hadn't ended, and neither search can find a mechanism that wasn't among its routes.", "On our structures, mostly of non-metals, VASP's single points repeated 133 of r²SCAN+rVV10's barriers to 0.008 eV on average (1% of their mean size), and 159 reaction energies to 0.012 eV (1%). A finer k-mesh moved such values by under 0.01 eV on average (under 1%), and by 0.17 eV at most.", "Energies are electronic ones, extrapolated to no smearing, with no zero-point, thermal or entropy terms and no spin–orbit coupling. They hold for this slab and coverage, and the slab's size wasn't varied for this case."], "reacting_bonds": {"site_and_mechanism": "at an O atom bonded to three Ti, with the proton of a neighbour, an OH bonded to three Ti", "bonds_to_form": ["H94–F115", "W113–O95"], "bonds_to_break": ["O93–H94"], "bonds_free_to_break_or_stay": ["W113–F115"]}, "outcome": "One saddle was found on the path. The path's largest rise is from the adsorbed complex to the products apart.", "values": [{"quantity": "barrier", "definition": "The energy of the saddle less that of the adsorbed complex. The path itself starts 0.33 eV above the latter, and no barrier between those two was calculated.", "eV": {"r²SCAN+rVV10": 0.63, "rev-vdW-DF2": 0.79, "RPBE": 1.3}, "agreement": "The slab's 2 methods with dispersion span 0.16 eV, or 25% of r²SCAN+rVV10's value.", "zero_point_term_to_add_eV": {"r²SCAN+rVV10": -0.02}}, {"quantity": "saddle's energy from the gas", "definition": "The energy of the saddle less that of the reactants apart. It's negative where the saddle lies below the gas's level.", "eV": {"r²SCAN+rVV10": -0.34, "rev-vdW-DF2": 0.03, "RPBE": 1.07}, "agreement": "The slab's 2 methods with dispersion lie on both sides of zero, and span 0.37 eV, or 109% of r²SCAN+rVV10's value. RPBE, without dispersion, has the opposite sign to r²SCAN+rVV10.", "zero_point_term_to_add_eV": {"r²SCAN+rVV10": -0.04}}, {"quantity": "reverse barrier", "definition": "The energy of the saddle less that of the path's end.", "eV": {"r²SCAN+rVV10": 0.33, "rev-vdW-DF2": 0.45, "RPBE": 0.53}, "agreement": "The slab's 2 methods with dispersion span 0.12 eV, or 36% of r²SCAN+rVV10's value.", "zero_point_term_to_add_eV": {"r²SCAN+rVV10": 0.01}}, {"quantity": "largest rise", "definition": "Each method's own largest rise from one state to a later one, between the reactants and the products, among the states that it calculated. In r²SCAN+rVV10 it's from the adsorbed complex to the products apart.", "eV": {"r²SCAN+rVV10": 0.79, "rev-vdW-DF2": 0.79, "RPBE": 1.3}, "agreement": "The slab's 2 methods with dispersion span 0.00 eV, or 0% of r²SCAN+rVV10's value.", "zero_point_term_to_add_eV": {"r²SCAN+rVV10": -0.12}}, {"quantity": "adsorption energy", "definition": "The energy of the adsorbed complex less that of the reactants apart. It's negative where the gas binds, before it reacts. Only places near the reacting sites were searched.", "eV": {"r²SCAN+rVV10": -0.97, "rev-vdW-DF2": -0.76, "RPBE": -0.23}, "agreement": "The slab's 2 methods with dispersion agree on the sign, and span 0.21 eV, or 22% of r²SCAN+rVV10's value. RPBE, without dispersion, has the same sign as r²SCAN+rVV10.", "zero_point_term_to_add_eV": {"r²SCAN+rVV10": -0.02}}, {"quantity": "reaction energy", "definition": "The energy of the products apart less that of the reactants apart. It's negative where the step releases energy. The surface after was relaxed from this path's end, and may not be in its lowest form.", "eV": {"r²SCAN+rVV10": -0.19, "rev-vdW-DF2": 0.01, "RPBE": 0.69}, "agreement": "The slab's 2 methods with dispersion lie on both sides of zero, and span 0.20 eV, or 105% of r²SCAN+rVV10's value. RPBE, without dispersion, has the opposite sign to r²SCAN+rVV10.", "zero_point_term_to_add_eV": {"r²SCAN+rVV10": -0.14}}, {"quantity": "reaction energy before anything leaves", "definition": "The energy of the path's end less that of the reactants apart.", "eV": {"r²SCAN+rVV10": -0.67, "rev-vdW-DF2": -0.43, "RPBE": 0.54}, "agreement": "The slab's 2 methods with dispersion agree on the sign, and span 0.24 eV, or 36% of r²SCAN+rVV10's value. RPBE, without dispersion, has the opposite sign to r²SCAN+rVV10.", "zero_point_term_to_add_eV": {"r²SCAN+rVV10": -0.05}}, {"quantity": "desorption energy of what leaves", "definition": "The energy of the products apart less that of the path's end. It includes the surface's relaxation afterwards, and no barrier to it was searched for.", "eV": {"r²SCAN+rVV10": 0.48, "rev-vdW-DF2": 0.44, "RPBE": 0.14}, "agreement": "The slab's 2 methods with dispersion agree on the sign, and span 0.04 eV, or 8% of r²SCAN+rVV10's value. RPBE, without dispersion, has the same sign as r²SCAN+rVV10.", "zero_point_term_to_add_eV": {"r²SCAN+rVV10": -0.09}}], "rate_constants": {"about": "log₁₀ of rates in s⁻¹ over one saddle at one site, by harmonic transition-state theory. Each takes its method's energies, and r²SCAN+rVV10's quantum vibrations of the atoms that the zero-point terms cover, with those under 50 cm⁻¹ raised to that. The spread is that of the methods with dispersion. It isn't the whole error, since tunnelling, other paths, anharmonic motion and the other atoms' entropy are left out. None is given where a barrier is too low for the theory, or from a molecule that the method binds by under 3kT. They haven't been checked against measurements, and aren't rates of growth or etching.", "tables": [{"of": "From the gas over the saddle. It's for a free site and an ideal gas at 1 Torr, and holds while adsorbed molecules mostly desorb again. None is given where they would mostly fill the site. The products lie above this saddle, so the whole step can be far slower.", "rates": [{"celsius": 100, "log10_per_second": {"r²SCAN+rVV10": null, "rev-vdW-DF2": 0.7, "RPBE": -13.4}}, {"celsius": 200, "log10_per_second": {"r²SCAN+rVV10": null, "rev-vdW-DF2": 0.9, "RPBE": -10.3}}, {"celsius": 300, "log10_per_second": {"r²SCAN+rVV10": 4.2, "rev-vdW-DF2": 1.0, "RPBE": -8.2}, "spread_in_decades": 3.2}, {"celsius": 400, "log10_per_second": {"r²SCAN+rVV10": 3.9, "rev-vdW-DF2": 1.1, "RPBE": -6.7}, "spread_in_decades": 2.8}]}, {"of": "From the adsorbed complex over the saddle. The molecule can desorb instead, so this doesn't rank gases by how readily they react. The products lie above this saddle, so the whole step can be far slower.", "rates": [{"celsius": 100, "log10_per_second": {"r²SCAN+rVV10": 3.5, "rev-vdW-DF2": 1.4, "RPBE": -5.5}, "spread_in_decades": 2.1}, {"celsius": 200, "log10_per_second": {"r²SCAN+rVV10": 5.3, "rev-vdW-DF2": 3.6, "RPBE": -1.9}, "spread_in_decades": 1.7}, {"celsius": 300, "log10_per_second": {"r²SCAN+rVV10": 6.4, "rev-vdW-DF2": 5.0, "RPBE": 0.5}, "spread_in_decades": 1.4}, {"celsius": 400, "log10_per_second": {"r²SCAN+rVV10": 7.2, "rev-vdW-DF2": 6.0, "RPBE": 2.2}, "spread_in_decades": 1.2}]}, {"of": "Backwards from the path's end over the saddle. The molecule can desorb instead, so this doesn't rank gases by how readily they react.", "rates": [{"celsius": 100, "log10_per_second": {"r²SCAN+rVV10": 7.1, "rev-vdW-DF2": 5.4, "RPBE": null}, "spread_in_decades": 1.7}, {"celsius": 200, "log10_per_second": {"r²SCAN+rVV10": 8.0, "rev-vdW-DF2": 6.7, "RPBE": null}, "spread_in_decades": 1.3}, {"celsius": 300, "log10_per_second": {"r²SCAN+rVV10": 8.6, "rev-vdW-DF2": 7.6, "RPBE": null}, "spread_in_decades": 1.0}, {"celsius": 400, "log10_per_second": {"r²SCAN+rVV10": 9.1, "rev-vdW-DF2": 8.1, "RPBE": null}, "spread_in_decades": 1.0}]}]}, "notes": ["Where two minima follow each other on the path, the saddle between them wasn't located. They can differ in conformation or in bonding.", "A separate search over sites and conformers found no product of this equation alone that lies more than 0.05 eV below this path's."], "states": {"about": "All of these are r²SCAN+rVV10's, unless a key names another method. An atom's number is its place in the cell, and a bonded neighbour is any atom within about 1.3 times the sum of the covalent radii, which at a saddle can be a mere contact. Energies count from the surface before the step, with any arriving gas far away. An imaginary wavenumber is from DFT's curvature along a direction that the optimiser's model gave, so its size is a lower limit. Stiff vibrations are the harmonic ones above 1300 cm⁻¹, of the atoms around the reacting bonds alone. Atoms' moments are Hirshfeld's. Where a molecule has no bound empty level, its LUMO is a state of its box. The dipole is the whole cell's, and is positive where its positive end is on top.", "in_order": [{"state": "the surface before the step", "is": "a minimum", "lengths_Å": {"O93–H94": 0.96}, "stiff_vibrations_per_cm": [3811], "bonded_neighbours_Å": {"O93": "H94 0.96, Ti83 2.13, Ti82 2.13, Ti79 2.13", "H94": "O93 0.96", "O95": "Ti80 1.97, Ti83 1.97, Ti75 1.97"}, "bader_charges_e": {"O93": -1.31, "H94": 0.61, "O95": -1.23}, "work_function_eV": 3.53, "dipole_e_Å": 1.23}, {"state": "the arriving gas", "is": "a molecule of WF₆", "lengths_Å": {"W113–F115": 1.84}, "bonded_neighbours_Å": {"W113": "F119 1.84, F118 1.84, F117 1.84, F114 1.84, F115 1.84, F116 1.84", "F115": "W113 1.84"}, "bader_charges_e": {"W113": 3.51, "F115": -0.58}, "homo_lumo_gap_eV": {"r²SCAN+rVV10": 5.94}}, {"state": "the adsorbed complex", "is": "a minimum off the path, the lowest that was found with the gas whole, which may lie at another site", "energy_eV": -0.97, "lengths_Å": {"W113–F115": 1.89, "F115–H94": 1.84, "F117–H97": 1.84}, "stiff_vibrations_per_cm": [3603], "bonded_neighbours_Å": {"H94": "O93 0.97", "H97": "O96 0.97", "W113": "F119 1.85, F118 1.85, F114 1.85, F116 1.89, F117 1.89, F115 1.89", "F115": "W113 1.89", "F117": "W113 1.89"}, "bader_charges_e": {"H94": 0.66, "H97": 0.66, "W113": 3.31, "F115": -0.67, "F117": -0.67, "sum over the atoms from the gas": -0.5}, "moments_muB": {"cell": 0.54, "H94": 0.0, "H97": 0.0, "W113": 0.41, "F115": 0.02, "F117": 0.02}, "work_function_eV": 5.34, "dipole_e_Å": 0.3}, {"state": "the path's start", "is": "a minimum", "energy_eV": -0.64, "lengths_Å": {"H94–F115": 1.59, "W113–O95": 2.01, "O93–H94": 0.99, "W113–F115": 1.95}}, {"state": "the saddle", "is": "a saddle", "energy_eV": -0.34, "lengths_Å": {"H94–F115": 0.95, "W113–O95": 2.11, "O93–H94": 1.62, "W113–F115": 2.79}, "angles_deg": {"O93–H94–F115": 169, "W113–F115–H94": 98, "F115–W113–O95": 94}, "imaginary_wavenumber_per_cm": 65, "stiff_vibrations_per_cm": [3345], "bonded_neighbours_Å": {"O93": "Ti79 1.99, Ti82 1.99, Ti83 2.02", "H94": "F115 0.95", "O95": "Ti80 2.09, Ti75 2.11, Ti83 2.12, W113 2.11", "W113": "F118 1.84, F117 1.84, F119 1.85, F116 1.93, F114 1.93, O95 2.11", "F115": "H94 0.95"}, "bader_charges_e": {"O93": -1.26, "H94": 0.73, "O95": -1.32, "W113": 3.13, "F115": -0.75}, "moments_muB": {"cell": 0.82, "O93": 0.0, "H94": 0.0, "O95": 0.01, "W113": 0.62, "F115": 0.0}, "work_function_eV": 5.87, "dipole_e_Å": 0.03}, {"state": "intermediate 1", "is": "a minimum", "energy_eV": -0.47, "lengths_Å": {"H94–F115": 0.94, "W113–O95": 2.04, "O93–H94": 1.78, "W113–F115": 3.95}}, {"state": "the path's end", "is": "a minimum", "energy_eV": -0.67, "lengths_Å": {"H94–F115": 0.95, "W113–O95": 2.04, "O93–H94": 3.73, "W113–F115": 4.66}, "stiff_vibrations_per_cm": [3385], "bonded_neighbours_Å": {"O93": "Ti79 1.94, Ti82 1.95, Ti83 1.98", "H94": "F115 0.95", "O95": "W113 2.04, Ti75 2.11, Ti80 2.13, Ti83 2.15", "W113": "F117 1.83, F119 1.85, F114 1.86, F118 1.86, F116 1.93, O95 2.04", "F115": "H94 0.95"}, "bader_charges_e": {"O93": -1.2, "H94": 0.73, "O95": -1.32, "W113": 3.21, "F115": -0.76}, "moments_muB": {"cell": 0.64, "O93": 0.0, "H94": 0.0, "O95": 0.01, "W113": 0.48, "F115": 0.0}, "work_function_eV": 5.66, "dipole_e_Å": 0.13}, {"state": "the surface after the step", "is": "a minimum", "lengths_Å": {"W113–O95": 2.03}, "bonded_neighbours_Å": {"O93": "Ti79 1.94, Ti82 1.95, Ti83 1.99", "O95": "W113 2.03, Ti75 2.13, Ti83 2.14, Ti80 2.15", "W113": "F117 1.84, F118 1.85, F119 1.86, F114 1.90, F116 1.91, O95 2.03"}, "bader_charges_e": {"O93": -1.2, "O95": -1.32, "W113": 3.17}, "moments_muB": {"cell": 0.72, "O93": 0.0, "O95": 0.01, "W113": 0.53}, "work_function_eV": 5.43, "dipole_e_Å": 0.25}, {"state": "the leaving gas", "is": "a molecule of HF", "lengths_Å": {"H94–F115": 0.92}, "stiff_vibrations_per_cm": [4094], "bonded_neighbours_Å": {"H94": "F115 0.92", "F115": "H94 0.92"}, "bader_charges_e": {"H94": 0.72, "F115": -0.72}, "homo_lumo_gap_eV": {"r²SCAN+rVV10": 9.74}}]}, "structures": {"about": "Positions in Å of the reacting groups and the atoms that hold them, with the vacuum along +z. The slab is periodic in its plane, so two bonded atoms may be printed a cell apart. The minima and saddles are r²SCAN+rVV10's.", "the path's start": "Ti75 3.40 11.97 14.22; Ti79 0.79 7.46 14.26; Ti80 0.87 10.40 14.24; Ti82 3.48 5.91 14.27; Ti83 3.49 8.99 14.23; O93 2.58 7.46 15.35; H94 2.59 7.67 16.32; O95 2.58 10.47 15.52; W113 2.60 10.56 17.53; F114 3.71 12.13 17.47; F115 2.62 8.61 17.60; F116 1.46 12.11 17.46; F117 0.81 9.96 17.53; F118 4.40 10.00 17.50; F119 2.60 10.61 19.36", "the saddle": "Ti75 3.40 11.96 14.23; Ti79 0.84 7.46 14.31; Ti80 0.88 10.41 14.24; Ti82 3.46 5.97 14.31; Ti83 3.47 8.96 14.27; O93 2.58 7.46 15.28; H94 2.59 7.52 16.90; O95 2.58 10.46 15.47; W113 2.59 10.51 17.58; F114 3.78 12.03 17.49; F115 2.60 7.73 17.83; F116 1.38 12.02 17.49; F117 0.96 9.65 17.52; F118 4.22 9.67 17.52; F119 2.59 10.44 19.42", "the path's end": "Ti75 3.40 11.95 14.26; Ti79 0.85 7.47 14.36; Ti80 0.87 10.41 14.22; Ti82 3.46 5.98 14.32; Ti83 3.47 8.93 14.27; O93 2.57 7.46 15.24; H94 1.98 4.11 16.79; O95 2.57 10.45 15.51; W113 2.55 10.37 17.54; F114 3.57 11.92 17.50; F115 1.40 3.76 17.46; F116 0.97 11.45 17.59; F117 1.49 8.88 17.50; F118 4.09 9.32 17.60; F119 2.54 10.43 19.39"}, "run_times": ["search for the step's paths with the learned potential PET-MAD and D3(BJ) (119 atoms): 6,391 s on 16 vCPUs (AMD EPYC).", "first guesses at the step's saddles with the learned potential PET-MAD and D3(BJ) (119 atoms): 380 s on 16 vCPUs (Intel Xeon).", "searches for saddles and their ends with a learned potential, and not DFT, 3 runs (119 atoms): 36 to 612 s each on one shared H100.", "turning groups about their bonds, with no energies: 2 s on 4 vCPUs (AMD EPYC).", "relaxations with a learned potential, and not DFT, 2 runs (117 to 119 atoms): 25 to 38 s each on one shared H100.", "checks of the proposed structures with the learned potential PET-MAD and D3(BJ), 2 runs (119 atoms): 41 to 1,159 s each on 8 vCPUs (Intel Xeon).", "r²SCAN+rVV10 relaxation in our DFT code, with the learned potential PET-MAD choosing the steps, 8 runs (112 to 119 atoms): 232 to 1,769 s each on 16 vCPUs (AMD EPYC, Intel Xeon).", "r²SCAN+rVV10 single point in our DFT code, with a search for lower electronic states, 14 runs (112 to 119 atoms): 849 to 3,789 s each on 16 vCPUs (AMD EPYC, AMD EPYC 9755, Intel Xeon, Intel Xeon 6975P-C).", "r²SCAN+rVV10 relaxation of a molecule in our DFT code, with the learned potential PET-MAD choosing the steps, 2 runs (2 to 7 atoms): 19 to 30 s each on 8 vCPUs (AMD EPYC, Intel Xeon).", "r²SCAN+rVV10 single point of a molecule in our DFT code, with a search for lower electronic states, 2 runs (2 to 7 atoms): 31 to 35 s each on 8 vCPUs (AMD EPYC, Intel Xeon).", "r²SCAN+rVV10 search for saddles and their ends in our DFT code, with the learned potential PET-MAD choosing the steps (119 atoms): 9,184 s on 16 vCPUs (AMD EPYC).", "r²SCAN+rVV10 search for saddles and their ends in our DFT code, with the learned potential PET-MAD choosing the steps (119 atoms): 12,277 s on 32 vCPUs (AMD EPYC).", "r²SCAN+rVV10 single point in our DFT code, with a search for lower electronic states, 7 runs (117 to 119 atoms): 342 to 898 s each on 32 vCPUs (AMD EPYC, Intel Xeon).", "r²SCAN+rVV10 relaxation in our DFT code, with the learned potential PET-MAD choosing the steps, 3 runs (117 to 119 atoms): 622 to 1,184 s each on 32 vCPUs (AMD EPYC, Intel Xeon).", "search for the lowest product with the learned potential PET-MAD and D3(BJ) (119 atoms): 293 s on 16 vCPUs (AMD EPYC).", "rev-vdW-DF2 single point of a molecule in our DFT code, with a search for lower electronic states, 2 runs (2 to 7 atoms): 14 to 25 s each on 8 vCPUs (AMD EPYC, Intel Xeon).", "RPBE single point of a molecule in our DFT code, with a search for lower electronic states, 2 runs (2 to 7 atoms): 11 to 16 s each on 8 vCPUs (AMD EPYC, Intel Xeon).", "rev-vdW-DF2 single point in our DFT code, with a search for lower electronic states (112 atoms): 398 s on 16 vCPUs (Intel Xeon).", "RPBE single point in our DFT code, with a search for lower electronic states (112 atoms): 435 s on 16 vCPUs (Intel Xeon).", "rev-vdW-DF2 single points on 4 structures in our DFT code, with a search for lower electronic states (119 atoms): 1,776 s on 32 vCPUs (Intel Xeon).", "RPBE single points on 4 structures in our DFT code, with a search for lower electronic states (119 atoms): 775 s on 32 vCPUs (AMD EPYC).", "r²SCAN+rVV10 force constants by finite differences in our DFT code, 4 runs (117 to 119 atoms): 3,801 to 10,369 s each on 32 vCPUs (AMD EPYC, Intel Xeon).", "r²SCAN+rVV10 force constants by finite differences in our DFT code, 2 runs (2 to 7 atoms): 59 to 131 s each on 8 vCPUs (AMD EPYC, Intel Xeon).", "r²SCAN+rVV10 force constants by finite differences in our DFT code (112 atoms): 2,538 s on 16 vCPUs (Intel Xeon)."]}